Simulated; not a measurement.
{"formula": "ZnGaAl", "space_group": "Amm2", "property": "optical response and colour of a metal", "method": {"name": "r²SCAN", "program": "dft", "known_error": "In our tests on 21 metals, its reflectance near 633 nm missed the measured one by 4 percentage points in the median, but by 19 to 28 in copper, TiN and AuAl₂, and in an earlier test by 38 in VN."}, "notes": ["The spectrum is that of independent particles, without local fields or spin–orbit coupling. The free electrons' damping isn't calculated, but taken as 0.1 eV. The transitions between bands are smeared by 0.1 eV, and their lifetimes, which would smooth peaks and dips, are left out.", "A reflectance is a flat surface's at normal incidence, and the colour is that of its mirror reflection in daylight. They and ε are means over polarisations. The film is free-standing and has that mean ε, and the sunlight is AM1.5G. The sphere is far smaller than the wavelength, and a value for a range is a mean over photon energy.", "The lowest plasmon is taken as the first energy at which ε₁ rises through zero with an ε₂ under 2, or under 5 if that zero is sharp. The strongest peak of energy loss can lie far higher. Over 8 eV ε₁ often grazes zero, so the plasmon can be many eV wide, and another zero could have counted. Its energy hasn't been tested against measurement."], "structure": {"cell": {"a": 2.845, "b": 2.896, "c": 11.868}, "sites": [["Zn", "2a", 0, 0, 0], ["Ga", "2a", 0, 0, 0.3156], ["Al", "2b", 0.5, 0, 0.6521]], "relaxed_in": "r²SCAN", "starting_structure": "a calculated one from the Alexandria database"}, "values": {"unscreened_plasma_energy_of_free_electrons_eV": 10.02, "least_unscreened_plasma_energy_over_polarisations_eV": 8.9, "polarisation_of_plasmon_and_onset": "along b", "lowest_plasmon_eV": 14.19, "interband_onset_eV": null, "reflectance_percent": {"450 nm": 86, "550 nm": 85, "633 nm": 82, "650 nm": 82}, "permittivity_at_633_nm": {"ε1": -33, "ε2": 36}, "interband_ε2": {"0.5 eV": 80, "0.75 eV": 75, "1 eV": 37, "1.25 eV": 51, "1.5 eV": 56, "2 eV": 36, "3 eV": 11, "5 eV": 1.9}, "plasmonic_quality_−ε1/ε2_at_633_nm": 0.92, "colour_CIELAB": {"L*": 94, "a*": -2, "b*": -1, "C*": 2}, "sunlight_absorbed_by_an_opaque_piece_percent": 15, "daylight_through_a_10_nm_film_percent": 7, "width_of_hyperbolic_range_eV": 0.0, "absorption_of_a_small_sphere_in_water_um2_per_um3": {"400 to 700 nm": 4.0, "700 to 1350 nm": 1.6}, "mean_interband_ε2_from_800_to_2500_nm": 61}, "ground_state": {"method": "r²SCAN", "program": "dft", "energy_above_hull_meV_per_atom": 59, "magnetic_order": "none"}, "notes_on_the_results": {"notes": ["The free electrons' plasma energy is 10.02 eV (9.5 along a, 11.5 along b and 8.9 along c). The plasmon is given for light polarised along b, where the crystal conducts best. With the transitions between bands, the lowest plasmon lies at 14.19 eV, where that polarisation's ε₁ rises through zero and ε₂, with the free electrons' part, is 0.24.", "Up to 8 eV, the mean ε₂ of the transitions between bands has local peaks of 101 at 0.6 eV and 65 at 1.4 eV. For light polarised along b, the ε₂ of the transitions between bands is already over 1 at 0.3 eV, the lowest energy that is looked at, so no onset is given. A clear window, in which it stays under 1 just above the plasmon, is looked for only where the plasmon lies under 5 eV.", "At 633 nm, by axis, ε is −34 + 29i along a, −51 + 19i along b and −15 + 60i along c. Depending on the polarisation, it reflects 82% along a, 91% along b and 73% along c, a contrast of 17 points by the unrounded values.", "The absorption of a small sphere of it in water has no strong, clear peak between 0.5 and 5 eV, but rises to 34 μm² per μm³ by 5 eV. The sphere's plasmon needs ε₁ near −3.5 and a small ε₂."]}, "run_times": {"this_property": ["r²SCAN single point with independent-particle optics (3 atoms, 1,200 k-points, 600-point k-mesh for the optics, 32 bands, k·p interpolation between the k-points): 85 s on 4 vCPUs (Intel Xeon)."]}}